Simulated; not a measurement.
{"material": "amorphous Y₃₅Si₃₀B₂₇Al₈ oxide", "nominal_atomic_percent": {"Al": 3.02, "B": 10.19, "O": 62.26, "Si": 11.32, "Y": 13.21}, "how_its_cells_were_made": "The learned potential PET-MAD-S 1.6 cooled 6 melts of about 98 atoms (starting temperature 3900 to 4400 K) at 110 to 120 K/ps, with its pressure corrected to DFT's, to 45% of their starting temperature, and then to 300 K in a few ps. VASP, in r²SCAN+rVV10 without spin, then relaxed each glass's atoms and volume at 0 K. Springs kept the hot anions from pairing. So fast a quench leaves more disorder than a real glass has, and the composition may really crystallise or unmix.", "cell": "Number 6 of 6. One cell's values scatter about the glass's.", "atoms_in_the_cell": {"Al": 3, "B": 10, "O": 61, "Si": 11, "Y": 13}, "structure": {"method": "A learned potential's quench, last relaxed in r²SCAN+rVV10 by our DFT code.", "cubic_cell_side_angstrom": 10.55, "positions_angstrom": {"Al": [[4.31, 4.71, 8.24], [9.26, 0.3, 8.43], [0.56, 9.09, 5.97]], "B": [[9.27, 5.99, 4.53], [5.63, 6.62, 9.8], [9.82, 10.24, 3.98], [5.84, 8.84, 5.31], [6.77, 8.76, 0.03], [2.7, 2.81, 9.1], [10.32, 2.75, 3.81], [3.24, 2.86, 4.08], [9.62, 4.88, 6.68], [5.7, 3.95, 5.77]], "O": [[4.86, 1.67, 0.57], [7.61, 4.25, 1.55], [4.94, 10.53, 8.15], [4.52, 0.22, 5.04], [8.29, 4.66, 6.87], [4.99, 4.69, 1.78], [7.28, 3.17, 9.57], [8.46, 7.17, 7.97], [2.74, 5.34, 7.81], [1.4, 0.1, 0.99], [0.48, 7.64, 7.18], [1.05, 0.34, 6.31], [10.21, 8.28, 1.66], [10.11, 8.88, 4.47], [6.7, 9.22, 4.38], [2.14, 8.81, 5.12], [0.65, 3.11, 2.82], [2.04, 7.68, 10.28], [3.75, 3.61, 9.52], [6.89, 0.85, 6.55], [8.23, 6.73, 4.99], [3.12, 4.11, 3.57], [5.29, 3.69, 7.12], [10.05, 8.55, 9.49], [7.59, 10.37, 8.75], [2.0, 5.18, 0.53], [6.27, 8.84, 6.69], [9.61, 9.59, 7.22], [0.45, 0.27, 3.43], [5.78, 0.7, 2.77], [7.96, 8.29, 0.56], [6.02, 8.09, 9.64], [3.51, 1.83, 3.16], [2.39, 2.6, 7.82], [6.46, 3.02, 5.17], [5.51, 5.23, 5.35], [0.23, 2.68, 5.19], [3.09, 2.62, 5.39], [8.71, 10.28, 2.99], [2.3, 10.46, 8.93], [9.58, 6.03, 3.21], [3.36, 8.2, 7.34], [5.43, 6.05, 8.48], [4.76, 7.96, 5.08], [6.57, 5.92, 10.54], [2.84, 7.03, 2.24], [9.56, 3.07, 0.52], [9.86, 6.23, 10.55], [10.32, 0.7, 9.75], [0.08, 4.67, 7.56], [9.05, 2.45, 3.48], [9.48, 1.74, 7.37], [10.09, 5.28, 5.41], [4.28, 6.75, 10.48], [6.16, 9.86, 0.58], [2.84, 6.31, 5.28], [3.6, 9.76, 2.65], [7.54, 1.57, 1.07], [1.99, 2.21, 10.16], [9.31, 0.49, 5.15], [6.5, 6.56, 2.6]], "Si": [[4.28, 0.37, 3.46], [6.05, 0.83, 1.14], [9.54, 7.79, 0.29], [1.38, 0.63, 10.03], [7.95, 3.08, 0.45], [9.67, 8.16, 7.95], [6.43, 10.26, 7.59], [3.22, 7.79, 5.8], [10.35, 1.34, 6.04], [2.83, 6.62, 0.69], [6.43, 5.39, 1.49]], "Y": [[3.47, 3.2, 1.26], [1.07, 6.12, 8.91], [3.79, 8.87, 9.29], [10.39, 4.79, 1.61], [4.39, 6.01, 3.59], [7.37, 2.8, 7.51], [1.86, 4.41, 6.02], [3.23, 0.8, 6.8], [1.58, 9.05, 2.68], [7.3, 1.09, 4.38], [6.88, 6.5, 6.75], [8.23, 8.06, 3.15], [9.95, 1.11, 1.68]]}}, "density": {"method": "The volume that VASP's r²SCAN+rVV10 gave after the learned potential's quench.", "known_error": "It was 4% from the measured density (root mean square) in 45 oxide glasses and dense films.", "g_per_cm3": 3.72}, "thermal_conductivity": {"method": "Calculated by the harmonic theory of Allen and Feldman, in r²SCAN+rVV10 without spin, by our plane-wave PAW DFT code. That relaxed the cell's atoms again at its volume, to 0.003 eV/Å, and found its force constants by perturbation theory, at 500 eV and Γ. They were interpolated to 4×4×4 wavevectors, with the long-ranged forces of the Born charges. A mode's diffusivity sums its couplings to the others by the heat flux, and we gave that sum's delta function a Gaussian's standard deviation of 1.4 meV, which is four spacings of the lower half of the modes. The modes have Bose–Einstein statistics, and the structure is frozen at every temperature. Anharmonicity, the long free paths of sound waves, any electrons' heat and a film's interfaces are left out.", "known_error": "It usually reads low, and it failed its check on films. For about 55 bulk oxide glasses at room temperature, it gave a median 0.8 of the measured value, and 0.65 to 1.1 for eight in ten. About a quarter of those were measured as diffusivities, which we multiplied by our own heat capacities. For 19 oxide and nitride films the median was 0.8 too, but that range was 0.5 to 1.6, and it predicted the changes between one laboratory's films no better than assuming none. In–Zn and In–Ga–Zn oxides read 0.45 to 0.75, and no oxide of Hf or Zr could be checked. Other temperatures are nearly unchecked, and the cold values can be much lower still, as Si₃N₄'s was at 100 K.", "at_300_k_w_per_m_k": 0.748, "along_x_y_and_z_at_300_k_w_per_m_k": [0.703, 0.794, 0.746], "by_temperature_w_per_m_k": {"100 K": 0.409, "150 K": 0.548, "200 K": 0.639, "250 K": 0.702, "300 K": 0.748, "400 K": 0.81, "500 K": 0.848, "600 K": 0.873}}, "dielectric_response": {"method": "Perturbation theory in r²SCAN+rVV10 by our DFT code, on a shifted 2×2×2 mesh, with the ions' part from the harmonic modes at Γ. One soft mode can dominate that part in a cell.", "known_error": "These weren't themselves checked against measurements. In 356 oxide cells both constants were a median 2% above those of a method in VASP, whose static constant erred by about 25% against measured oxides. That one was 1.6 to 1.8 times too high for five of nine films with much La or Zr, and only 0.4 to 0.6 of the four highest measured constants, those of Nb₂O₅, SrTa₂O₆, LaLuO₃ and a bismuth borate.", "electronic_dielectric_constant": 3.01, "static_dielectric_constant": 10.1, "mean_born_charges_e": {"Al": 2.85, "B": 2.27, "O": -1.89, "Si": 3.24, "Y": 3.75}}, "run_times": ["r²SCAN+rVV10 relaxation, perturbation theory with a field and Allen–Feldman sums in our DFT code (98 atoms): 380 s on 16 vCPUs (AMD EPYC)."]}